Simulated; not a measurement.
{"formula": "Mg3Pd2Zn2Ga4", "space_group": "P-3m1", "property": "electric field gradients and quadrupole couplings", "method": {"name": "r²SCAN", "program": "our DFT code", "known_error": "In our tests on 74 crystals, 83 quadrupole couplings of various elements lay typically 10% from the measured ones, and within 25% four times in five, though small ones can be far off."}, "notes": ["The gradients are for atoms at rest. Vzz is the tensor's principal value of largest size. A coupling is the size of eQVzz/h, for the isotope's tabulated quadrupole moment Q (Stone, IAEA, INDC(NDS)-0833, 2021). A site's number counts its element's sites in the structure's order.", "The gradient at Pd is what is left of large parts that cancel. In our repeats of gradients over 0.3 × 10²¹ V/m² that passed our other checks, our DFT code's and VASP's sizes differed by over a quarter at 3 of 36 sites of Pd and 12 of 55 of Pt."], "caution": "Some of these results are doubtful; see the notes after them.", "values": {"sites": {"Mg1": {"Vzz_1e21_V_per_m2": 0.15, "asymmetry": 0.0, "isotope": "25Mg", "quadrupole_coupling_size_MHz": 0.716, "highest_NQR_line_MHz": 0.215}, "Mg2": {"Vzz_1e21_V_per_m2": 0.27, "asymmetry": 0.0, "isotope": "25Mg", "quadrupole_coupling_size_MHz": 1.3, "highest_NQR_line_MHz": 0.391}, "Pd": {"Vzz_1e21_V_per_m2": 4.62, "asymmetry": 0.0, "isotope": "105Pd", "quadrupole_coupling_size_MHz": 73.8, "highest_NQR_line_MHz": 22.1}, "Zn": {"Vzz_1e21_V_per_m2": 2.33, "asymmetry": 0.0, "isotope": "67Zn", "quadrupole_coupling_size_MHz": 6.87, "highest_NQR_line_MHz": 2.06}, "Ga1": {"Vzz_1e21_V_per_m2": 1.68, "asymmetry": 0.0, "Vzz_axis": "along c (along its bonds to Pd and Zn)", "isotope": "69Ga", "quadrupole_coupling_size_MHz": 6.94, "highest_NQR_line_MHz": 3.47}, "Ga2": {"Vzz_1e21_V_per_m2": 10.8, "asymmetry": 0.0, "Vzz_axis": "along c", "isotope": "69Ga", "quadrupole_coupling_size_MHz": 44.6, "highest_NQR_line_MHz": 22.3}}}, "structure": {"cell": {"a": 4.368, "c": 11.54}, "sites": [["Mg", "1a", 0, 0, 0], ["Mg", "2c", 0, 0, 0.2594], ["Pd", "2d", "1/3", "2/3", 0.1321], ["Zn", "2d", "1/3", "2/3", 0.5855], ["Ga", "2d", "1/3", "2/3", 0.3614], ["Ga", "2d", "1/3", "2/3", 0.8843]], "relaxed_in": "r²SCAN", "starting_structure": "a calculated one from the Alexandria database"}, "ground_state": {"method": "r²SCAN", "program": "our DFT code", "energy_above_hull_meV_per_atom": 75, "magnetic_order": "none"}, "notes_on_the_results": {"notes": ["By Löwdin's projections, Ga1's p orbital along the axis of Vzz holds 0.94 electrons, and the two across it 1.12 each on average; Ga2's p orbital along the axis of Vzz holds 0.74 electrons, and the two across it 1.01 each on average. These counts move charge from anions to cations, so they compare only between sites with like neighbours, and to about 0.03 electron. In our tests such counts followed large changes of a gradient, but not always those of about 10%.", "At Mg1, Mg2, Pd and Zn, a coarser mesh of k-points may change the gradient by up to a quarter, or by 0.04 × 10²¹ V/m² where it is small."]}, "run_times": {"this_property": ["Our DFT code, r²SCAN single point with electric field gradients (11 atoms, 1,125 k-points): 12 s on 16 vCPUs (AMD EPYC).", "Our DFT code, r²SCAN single point with electric field gradients (11 atoms, 605 k-points): 24 s on 4 vCPUs (AMD EPYC).", "Our DFT code, r²SCAN single point (11 atoms, 576 k-points): 40 s on 4 vCPUs (AMD EPYC).", "Together these used 7.5 vCPU-minutes."]}}